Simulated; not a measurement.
{"formula": "Sr7Mn4O12", "space_group": "P2_1/c", "property": "band gap and magnetic moments under pressure", "method": {"name": "r²SCAN+U (U = 1.7 eV on Mn), from cells of slightly less and more volume with the shape and atoms relaxed, at 0 K", "program": "dft", "known_error": "In our tests of r²SCAN on nine mostly stiff crystals without moments, the gap's dE/d ln V was on average 1.0 eV from the measured one and its dE/dP 7 meV per GPa, though a soft crystal's error per GPa can be many times that, and those tests say nothing of a magnet's slopes."}, "notes": ["The remaining notes are on the crystal's structure and ground state.", "In our tests on oxides, the gap in r²SCAN with a U missed measured ones by 0.5 eV on average, and was about as often too wide as too narrow.", "r²SCAN+U can choose the wrong magnetic order, or give one to a crystal that really has none."], "caution": "Some of these results are doubtful; see the notes after them.", "structure": {"cell": {"a": 6.957, "b": 9.649, "c": 10.038, "beta": 93.45}, "sites": [["Sr", "2a", 0, 0, 0], ["Sr", "4e", 0.1646, 0.1498, 0.2894], ["Sr", "4e", 0.3529, 0.0105, 0.6713], ["Sr", "4e", 0.5008, 0.6824, 0.4686], ["Mn", "4e", 0.07, 0.6581, 0.9344], ["Mn", "4e", 0.2631, 0.6753, 0.727], ["O", "4e", 0.0038, 0.6023, 0.738], ["O", "4e", 0.1723, 0.2293, 0.5299], ["O", "4e", 0.1792, 0.6664, 0.3295], ["O", "4e", 0.3245, 0.5772, 0.9272], ["O", "4e", 0.3362, 0.5223, 0.6239], ["O", "4e", 0.4925, 0.2429, 0.2875]], "relaxed_in": "r²SCAN+U (U = 1.7 eV on Mn)", "starting_structure": "a measured one from the Crystallography Open Database"}, "values": {"gap_slope_with_pressure_meV_per_GPa": 8.7, "gap_slope_with_log_volume_eV": -0.76, "least_direct_gap_slope_with_log_volume_eV": -0.91, "log_moment_slope_with_log_volume": 0.21, "hydrostatic_bulk_modulus_GPa": 87.8}, "ground_state": {"method": "r²SCAN+U", "program": "dft", "energy_above_hull_meV_per_atom": 31, "band_gap_eV": 2.19, "magnetic_order": "antiferromagnetic"}, "notes_on_the_results": {"notes": ["With 2% less and more volume (steps of 0.02 in ln V), and the shape and atoms relaxed, in the same magnetic order, the pressure changes by +1.84 and −1.67 GPa, which is a bulk modulus of 87.8 GPa. Each 1% of volume changes a by 0.25%, b by 0.39% and c by 0.35%, and the angles too.", "The r²SCAN+U gap changes by +15 meV when squeezed and by −15 meV when stretched, so dE/d ln V is −0.76 eV and dE/dP is 8.7 meV per GPa.", "The least direct gap changes by +18 meV when squeezed and by −18 meV when stretched, so its dE/d ln V is −0.91 eV and its dE/dP is 10.3 meV per GPa.", "The integral of the spin density's size, which is 0.77 μB per atom, changes by −0.42% when squeezed and by +0.40% when stretched, so d ln m/d ln V is 0.21.", "A slope of under 1 eV in the volume is within the method's error, so even its sign is unsure."]}, "run_times": {"this_property": ["r²SCAN+U relaxation in a fixed cell, 7 runs (46 atoms, 60 k-points, spin-polarised): from 2.1 min (2 steps) to 4.9 min (5 steps) on 16 vCPUs (AMD EPYC), summing to 23 min.", "r²SCAN+U single point with band energies, 3 runs (46 atoms, 60 k-points, spin-polarised): from 1.8 min (bands at 22 k-points) to 3.5 min (bands at 57 k-points) on 16 vCPUs (AMD EPYC), summing to 8.3 min.", "Together these used 8.4 vCPU-hours."]}}